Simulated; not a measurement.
{"formula": "C16H28N2NiO8", "space_group": "P-1", "property": "band gap", "method": {"name": "HSE06, without phonons or spin–orbit coupling", "program": "dft", "known_error": "In our tests on 44 magnetic insulators of 3d metals, HSE06 missed the measured gap, mostly an edge of absorption, by 0.7 eV on average, and was usually too wide."}, "notes": ["The least direct gap is taken within one spin.", "Excitations within a partly filled d shell can absorb light far below this gap.", "Coordinates of k are in the reciprocal axes of the conventional cell.", "The remaining notes are on the crystal's structure and ground state.", "r²SCAN+rVV10 can choose the wrong magnetic order, or give one to a crystal that really has none."], "caution": "The crystal's structure or ground state is in some doubt; see the notes after the results.", "structure": {"cell": {"a": 6.858, "b": 7.375, "c": 9, "alpha": 80.43, "beta": 69.6, "gamma": 87.06}, "sites": [["N", "2i", 0.0576, 0.107, 0.182], ["H", "2i", 0.0302, 0.3911, 0.1099], ["H", "2i", 0.0706, 0.4951, 0.6293], ["H", "2i", 0.1434, 0.7391, 0.1942], ["H", "2i", 0.1472, 0.7653, 0.6269], ["H", "2i", 0.1915, 0.053, 0.363], ["H", "2i", 0.2035, 0.9963, 0.6209], ["H", "2i", 0.2331, 0.332, 0.19], ["H", "2i", 0.2764, 0.7243, 0.3325], ["H", "2i", 0.2707, 0.4285, 0.4599], ["H", "2i", 0.355, 0.0166, 0.1709], ["H", "2i", 0.3805, 0.4328, 0.9015], ["H", "2i", 0.3988, 0.1978, 0.6356], ["H", "2i", 0.4075, 0.43, 0.6649], ["H", "2i", 0.4241, 0.1918, 0.9389], ["Ni", "1a", 0, 0, 0], ["C", "2i", 0.1494, 0.7936, 0.2981], ["C", "2i", 0.1514, 0.867, 0.7012], ["C", "2i", 0.154, 0.2926, 0.1132], ["C", "2i", 0.1669, 0.3804, 0.5819], ["C", "2i", 0.1966, 0.9966, 0.2566], ["C", "2i", 0.3074, 0.8113, 0.7865], ["C", "2i", 0.304, 0.3149, 0.6796], ["C", "2i", 0.3046, 0.2976, 0.9456], ["O", "2i", 0.0407, 0.2419, 0.5693], ["O", "2i", 0.185, 0.2684, 0.848], ["O", "2i", 0.2668, 0.864, 0.9231], ["O", "2i", 0.4637, 0.7249, 0.7189]], "relaxed_in": "r²SCAN+rVV10", "starting_structure": "a measured one from the Crystallography Open Database"}, "values": {"band_gap_eV": 4.24, "gap_type": "between opposite spins", "valence_top_at": "zone-boundary point k = (0, 0.5, 0.5)", "conduction_bottom_at": "zone-boundary point k = (0.5, −0.5, 0)", "least_direct_gap_eV": 5.07, "least_direct_gap_at": "zone-boundary point k = (0, 0, 0.5)"}, "ground_state": {"method": "r²SCAN+rVV10", "program": "dft", "energy_above_hull_meV_per_atom": 195, "band_gap_eV": 1.89, "magnetic_order": "ferromagnetic", "kind_of_order_is_decided_in_this_method": false}, "notes_on_the_results": {"notes": ["The valence top is in the majority spin, and the conduction bottom in the other.", "The remaining notes are on the crystal's structure and ground state.", "The magnetic order is undecided, since the lowest states are too close to rank with confidence."]}, "run_times": {"this_property": ["HSE06 single point with band energies (55 atoms, 18 k-points, bands at 6 k-points, spin-polarised): 1.7 min on 16 vCPUs (Intel Xeon)."]}}